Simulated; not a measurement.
{"formula": "AgMgTe2", "space_group": "Amm2", "property": "optical response and colour of a metal", "method": {"name": "r²SCAN+rVV10", "program": "dft", "known_error": "In our tests on 21 metals, its reflectance near 633 nm missed the measured one by 4 percentage points in the median, but by 19 to 28 in copper, TiN and AuAl₂, and in an earlier test by 38 in VN."}, "notes": ["The spectrum is that of independent particles, without local fields or spin–orbit coupling. The free electrons' damping isn't calculated, but taken as 0.1 eV. The transitions between bands are smeared by 0.1 eV, and their lifetimes, which would smooth peaks and dips, are left out.", "A reflectance is a flat surface's at normal incidence, and the colour is that of its mirror reflection in daylight. They and ε are means over polarisations. The film is free-standing and has that mean ε, and the sunlight is AM1.5G. The sphere is far smaller than the wavelength, and a value for a range is a mean over photon energy. The dip is the lowest clear local minimum from 390 to 750 nm, and its place is only rough.", "r²SCAN+rVV10 puts the filled d bands of Ag too high, so any transitions from them begin too low, in a true metal by some tenths of an eV.", "The lowest plasmon is taken as the first energy at which ε₁ rises through zero with an ε₂ under 2, or under 5 if that zero is sharp. The strongest peak of energy loss can lie far higher."], "values": {"unscreened_plasma_energy_of_free_electrons_eV": 3.52, "least_unscreened_plasma_energy_over_polarisations_eV": 1.76, "polarisation_of_plasmon_and_onset": "along b", "lowest_plasmon_eV": 2.34, "interband_onset_eV": null, "width_of_clear_window_above_plasmon_eV": 0.0, "reflectance_percent": {"450 nm": 19, "550 nm": 22, "633 nm": 38, "650 nm": 42}, "permittivity_at_633_nm": {"ε1": 0.84, "ε2": 2.6}, "dip_in_reflectance": {"wavelength_nm": 500, "reflectance_percent": 15}, "interband_ε2": {"0.5 eV": 20, "0.75 eV": 14, "1 eV": 7.8, "1.25 eV": 9.5, "1.5 eV": 9.0, "2 eV": 2.4, "3 eV": 2.5, "5 eV": 11}, "colour_CIELAB": {"L*": 56, "a*": 17, "b*": 10, "C*": 20}, "sunlight_absorbed_by_an_opaque_piece_percent": 61, "daylight_through_a_10_nm_film_percent": 79, "width_of_hyperbolic_range_eV": 0.5, "absorption_of_a_small_sphere_in_water_um2_per_um3": {"400 to 700 nm": 17, "700 to 1350 nm": 9.3}, "mean_interband_ε2_from_800_to_2500_nm": 11}, "structure": {"cell": {"a": 5.381, "b": 5.621, "c": 6.971}, "sites": [["Ag", "2a", 0, 0, 0], ["Mg", "2b", 0.5, 0, 0.2607], ["Te", "2a", 0, 0, 0.4156], ["Te", "2b", 0.5, 0, 0.8529]], "relaxed_in": "r²SCAN+rVV10", "starting_structure": "a calculated one from the Alexandria database"}, "ground_state": {"method": "r²SCAN+rVV10", "program": "dft", "energy_above_hull_meV_per_atom": 107, "magnetic_order": "none"}, "notes_on_the_results": {"notes": ["The free electrons' plasma energy is 3.52 eV (3.8 along a, 4.4 along b and 1.8 along c). The plasmon is given for light polarised along b, where the crystal conducts best. With the transitions between bands, the lowest plasmon lies at 2.34 eV, where that polarisation's ε₁ rises through zero and ε₂, with the free electrons' part, is 1.7. By axis, the lowest plasmons are: none under 8 eV (a zero at 2.01 eV is too damped) along a, 2.34 eV along b and none under 8 eV (a zero at 0.58 eV is too damped) along c.", "Up to 8 eV, the mean ε₂ of the transitions between bands has local peaks of 11 at 1.4 eV and 15 at 4.4 eV. For light polarised along b, the ε₂ of the transitions between bands is already over 1 at 0.3 eV, the lowest energy that is looked at, so no onset is given. It is over 1 at the plasmon, so no clear window, in which it would stay under 1, opens there.", "At 633 nm, by axis, ε is −0.69 + 3.1i along a, −4.0 + 2.9i along b and 7.2 + 1.8i along c. Depending on the polarisation, it reflects 30% along a, 62% along b and 22% along c, a contrast of 41 points by the unrounded values.", "Between 0.5 and 5 eV, a small sphere of it in water absorbs with its most prominent peak at 1.98 eV, where its cross-section for each volume is 37 μm² per μm³ and ε is −3.6 + 2.8i for the polarisation that absorbs most. The sphere's plasmon needs ε₁ near −3.5 and a small ε₂.", "From 1.54 eV to 2.04 eV the crystal is hyperbolic: ε₁ is negative for one polarisation and positive for another, and in both larger in size than ε₂. The loss matters least at 1.84 eV, where ε is −2.4 + 4.0i along a, −6.3 + 3.7i along b and 6.7 + 1.8i along c. Its lower end is set by the negative ε₁, and just beyond it ε is −12 + 12i along b. Its upper end is set by the negative ε₁, and just beyond it ε is −2.7 + 2.7i along b. The next widest such range is from 0.88 to 1.10 eV."]}, "run_times": {"this_property": ["r²SCAN+rVV10 single point with independent-particle optics (4 atoms, 600 k-points, 150-point k-mesh for the optics, 61 bands, k·p interpolation between the k-points): 28 s on 4 vCPUs (AMD EPYC)."]}}